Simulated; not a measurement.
{"formula": "ScZr2Ru", "space_group": "P4mm", "property": "plasma frequency and Fermi velocity", "method": {"name": "r²SCAN", "program": "The DFT code and BoltzTraP2 26.3.1", "known_error": "In our tests on 28 metals, its plasma frequencies missed the measured ones by 13% in the median and were mostly too high, most of all in the magnets Fe and FeSn, at 1.7 and 2.6 times the measured."}, "notes": ["BoltzTraP2 interpolated the bands from 228 irreducible k-points. The sums over the Fermi surface are at 300 K, without spin–orbit coupling. The plasma frequency is Drude's, unscreened. All electrons are taken to have one mean free path λ, which isn't calculated. Correlations that make electrons heavier are left out."], "structure": {"cell": {"a": 3.256, "c": 7.707}, "sites": [["Sc", "1a", 0, 0, 0], ["Zr", "1a", 0, 0, 0.4071], ["Zr", "1b", 0.5, 0.5, 0.6828], ["Ru", "1b", 0.5, 0.5, 0.2006]], "relaxed_in": "r²SCAN", "starting_structure": "a calculated one from the Alexandria database"}, "values": {"plasma_frequency_eV": 3.23, "rms_fermi_velocity_1e5_m_per_s": 3.48, "resistivity_times_mean_free_path_1e-16_ohm_m2": 17.6, "lowest_plasma_frequency_eV": 2.46, "highest_plasma_frequency_eV": 3.55, "resistivity_times_mean_free_path_along_best_axis_1e-16_ohm_m2": 14.8, "resistivity_times_mean_free_path_along_worst_axis_1e-16_ohm_m2": 28.3}, "ground_state": {"method": "r²SCAN", "program": "dft", "energy_above_hull_meV_per_atom": 45, "magnetic_order": "none"}, "notes_on_the_results": {"notes": ["The plasma frequency is 3.55 eV in the ab plane and 2.46 along c, with a root mean square of 3.23. On their own k-mesh, these sums have 0.67 states per eV and atom at the Fermi level.", "The resistivity times λ is 14.8 × 10⁻¹⁶ Ω m² in the ab plane and 28.3 along c, with a harmonic mean of 17.6."]}, "run_times": {"this_property": ["r²SCAN single point with band energies, 3 runs (4 atoms, 576 k-points): from 9 s (bands at 98 k-points) to 37 s (bands at 320 k-points) on 4 vCPUs, summing to 58 s.", "BoltzTraP2, band interpolation and Boltzmann transport, 2 runs (4 atoms, 5 bands): 4 s (98 irreducible k-points) and 4 s (228 irreducible k-points) on 4 vCPUs (AMD EPYC).", "Together these used 4.4 vCPU-minutes."]}}